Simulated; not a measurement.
{"material": "amorphous SiO₂/largely crystalline HfO₂ with an oxide layer of 75% Po and 25% Ra", "family": "dipole layers between amorphous silica and largely crystalline hafnia", "design": {"dopant": "Ra", "codopant": "Po", "share": 75}, "added_cations_1e14_per_cm2": {"Po": 5.44, "Ra": 1.81}, "method": "Learned potentials made this structure. NEP89 quenched the two films, and PET-MAD relaxed them, and then, with every mass set to 25 u, melted the middle of the stack at 5000 K, held it at 3200 K for 4.5 ps, cooled it to 1400 K in 9 ps and then to 100 K, and relaxed it. r²SCAN at 500 eV (PAW, Γ point, dipole correction) then relaxed it for up to 12 steps, towards 0.12 eV/Å. Atoms tagged 0 stayed where the potentials put them, and those tagged 2 moved as one body. The undoped stacks' and crystalline oxides' values were calculated beforehand in the DFT code, with the same PAW files. A threshold shift is the vacuum step of a blank, which is the same stack with a layer of HfO₂, less this stack's.", "check_against_measurements": "This method missed its check: for six elements, differences between mean shifts were 0.32 V off, where 0.25 was allowed and predicting no change gives 0.44. That supports a large change's direction, and not its size. The other quantities are unchecked. No measured shift was compared for Po. No measured shift was compared for Ra.", "limits": "There is no silicon channel, gate metal or fixed charge, and the layer was put at the interface by hand. The potentials have no explicit long-range electrostatics. PET-MAD's energies favour large dipoles more than r²SCAN's do, so it probably exaggerates differences between layers. The slab's free faces can set its gap. The melt's height is fixed by an assumed volume for each oxide, which the added thickness mostly repeats.", "note": "This is one small glass. Its step scatters from glass to glass by 0.6 to 1.2 V, depending on the layer, so only the mean of many is a prediction. A state's shares are as the DFT code divides it among the atoms, and another division would give other shares.", "zero_of_the_shifts": "The blank only adds HfO₂ to HfO₂, which should shift nothing, yet its vacuum step lies 0.26 ± 0.05 V from that of the stack with no layer, for an unknown cause. So the zero of these shifts is unsure by about that much, and those from the blank were mostly more negative than the measured ones.", "threshold_shift_of_all_cells_V": {"mean": -1.266, "standard_error": 0.074, "cells": 126, "mean_from_the_stack_with_no_layer": -0.997}, "r2SCAN": {"vacuum_step_hafnia_less_silica_eV": -0.824, "slab_gap_eV": 2.198, "highest_filled_state_shares": {"O": 0.95, "Si": 0.0, "Hf": 0.05, "Po": 0.0, "Ra": 0.0}, "lowest_empty_state_shares": {"O": 0.46, "Si": 0.02, "Hf": 0.0, "Po": 0.52, "Ra": 0.0}, "threshold_shift_V": -0.836, "largest_force_left_eV_per_angstrom": 0.255, "dopants": {"Po": {"effective_coordination_number": 3.53, "oxygen_bond_angstrom": 2.056, "share_of_its_oxygens_on_Si": 0.42, "share_of_its_oxygens_on_Hf": 0.53}, "Ra": {"effective_coordination_number": 6.66, "oxygen_bond_angstrom": 2.861, "share_of_its_oxygens_on_Si": 0.06, "share_of_its_oxygens_on_Hf": 0.94}}, "Si_O_Si_bridges": 43, "oxygens_on_one_Si": 11, "O_O_bonds": 0}, "structure_from_the_learned_potentials": {"cell_angstrom": [10.5, 10.5, 30.0], "elements": "O O O O O O Si O O O O Si O Si O O O O O O Si Si O O O Si O O Si Si O O Si O O O Si Si O O O Si O Si O Si O O O O O Si Si Si O O Si Si O Si O Si O Si O O O Si O O O Si O Hf Hf O O Hf O Hf Hf O O Hf O O Hf O O O O O Hf Hf Hf O O O O O O Hf O Hf O O O Hf O Hf O Hf Hf Hf O O Hf O O O O O O Hf O O O O O O O O Hf O O O Hf Hf O O Hf Hf O O Po O Po Po O Po O O O Ra Po Po O O Ra O O O O O O O", "tags": "0111001010010010101010111001010000101100101101000110011100100100110111011222112211222222211111112221222212221112211111212111122211211221212221111111111111111111111111", "positions_angstrom": [[5.513, 0.102, 5.703], [9.722, 0.633, 10.031], [2.234, 6.942, 10.461], [4.328, 8.272, 10.575], [1.048, 9.253, 6.467], [4.401, 6.578, 8.592], [4.346, 3.506, 9.845], [0.268, 1.223, 5.662], [4.031, 9.037, 14.453], [9.171, 1.807, 7.648], [7.974, 6.078, 5.534], [4.454, 10.403, 13.714], [6.774, 4.021, 6.512], [9.333, 6.546, 8.276], [8.059, 0.478, 12.142], [2.059, 8.61, 8.78], [7.654, 8.484, 11.539], [5.366, 3.629, 8.594], [9.15, 6.739, 9.897], [2.837, 3.448, 9.154], [5.261, 7.589, 9.456], [8.251, 4.642, 6.313], [4.546, 4.638, 10.976], [7.934, 5.895, 12.098], [4.476, 1.015, 14.926], [6.03, 10.327, 8.717], [4.247, 4.987, 6.549], [6.37, 0.018, 10.276], [10.263, 1.562, 8.801], [2.69, 8.668, 10.332], [8.074, 7.434, 7.721], [4.642, 2.486, 6.295], [9.298, 1.867, 6.028], [9.106, 3.44, 5.591], [10.37, 9.887, 12.338], [2.879, 0.58, 6.202], [6.913, 9.947, 11.683], [1.444, 6.17, 11.589], [4.71, 0.629, 8.177], [7.489, 8.835, 5.607], [3.508, 0.68, 12.657], [4.408, 0.924, 6.587], [0.386, 7.175, 12.374], [3.228, 1.133, 11.127], [7.22, 0.104, 7.664], [0.376, 2.281, 16.213], [5.75, 8.758, 8.48], [9.016, 5.047, 7.702], [2.831, 7.26, 6.646], [1.966, 2.238, 11.25], [0.76, 3.853, 15.788], [1.318, 0.357, 6.583], [1.547, 7.996, 7.373], [1.533, 3.406, 10.156], [10.444, 1.731, 14.714], [0.935, 4.713, 10.981], [7.268, 7.373, 6.288], [4.265, 6.544, 6.97], [5.835, 9.995, 12.893], [5.257, 3.793, 6.981], [1.049, 0.831, 8.12], [7.866, 6.962, 10.905], [5.643, 7.14, 6.327], [7.098, 10.354, 6.052], [4.478, 2.069, 10.624], [2.916, 10.385, 10.202], [0.276, 7.023, 7.656], [9.597, 0.63, 11.65], [6.471, 6.741, 10.107], [0.227, 3.0, 9.334], [8.124, 0.929, 5.39], [0.918, 8.709, 12.826], [4.104, 6.186, 14.591], [0.599, 1.781, 24.179], [0.6, 7.036, 24.177], [5.852, 2.934, 24.601], [9.145, 4.229, 13.8], [3.602, 0.742, 16.919], [9.353, 8.185, 24.602], [9.35, 9.62, 23.074], [7.518, 0.332, 20.522], [9.332, 6.93, 20.39], [2.344, 8.183, 24.604], [7.599, 7.037, 24.182], [7.599, 0.531, 22.593], [4.099, 0.531, 22.591], [2.35, 4.37, 23.081], [5.85, 8.185, 24.61], [9.35, 5.743, 24.551], [5.266, 10.098, 17.095], [3.214, 0.935, 18.906], [9.276, 9.744, 16.002], [7.077, 5.807, 17.135], [3.514, 7.616, 15.778], [4.339, 0.279, 20.439], [9.376, 4.425, 20.942], [7.603, 3.258, 22.786], [4.1, 5.782, 22.596], [0.603, 5.774, 22.598], [0.54, 4.901, 18.537], [0.601, 3.248, 22.788], [4.099, 7.033, 24.182], [5.847, 0.493, 24.548], [2.348, 9.618, 23.072], [6.941, 6.779, 18.987], [0.6, 8.498, 22.779], [2.352, 5.741, 24.552], [5.851, 4.374, 23.076], [9.655, 2.284, 17.295], [5.852, 8.595, 18.126], [2.461, 5.578, 12.754], [5.849, 9.622, 23.078], [9.353, 4.372, 23.08], [7.689, 5.484, 20.472], [4.3, 8.955, 19.364], [2.055, 4.347, 20.896], [0.094, 5.619, 16.768], [7.447, 4.282, 18.668], [2.348, 2.93, 24.609], [5.926, 1.438, 19.732], [4.1, 3.256, 22.791], [6.745, 2.699, 14.357], [2.401, 9.944, 20.906], [2.263, 8.915, 19.182], [7.603, 9.537, 18.851], [9.348, 0.491, 24.546], [4.1, 8.505, 22.793], [0.599, 0.524, 22.594], [4.692, 7.114, 17.311], [8.712, 5.121, 16.467], [7.598, 5.784, 22.598], [8.585, 1.829, 19.624], [9.32, 8.537, 19.233], [9.35, 2.933, 24.606], [5.848, 5.743, 24.55], [1.631, 1.428, 16.702], [7.6, 1.787, 24.175], [0.572, 5.653, 20.412], [7.599, 8.505, 22.791], [2.348, 0.488, 24.544], [4.099, 1.783, 24.177], [0.553, 8.726, 16.349], [1.79, 7.15, 19.796], [2.238, 8.871, 11.949], [0.416, 3.281, 13.47], [5.942, 9.696, 21.044], [4.427, 6.153, 12.532], [4.891, 3.306, 15.051], [9.872, 2.171, 12.088], [7.641, 2.395, 17.956], [1.679, 6.872, 16.276], [2.535, 9.224, 17.028], [0.427, 9.605, 18.551], [4.022, 4.789, 19.292], [8.257, 8.455, 14.862], [7.473, 3.853, 12.668], [9.975, 7.429, 17.655], [4.445, 2.572, 16.971], [0.704, 1.804, 20.142], [5.83, 4.848, 13.405], [5.984, 4.632, 20.964], [9.798, 7.247, 15.143], [5.827, 4.605, 16.337], [9.276, 9.808, 20.889], [7.102, 7.749, 16.393], [1.184, 8.919, 14.406]]}, "structure_after_r2SCAN": {"cell_angstrom": [10.5, 10.5, 30.0], "elements": "O O O O O O Si O O O O Si O Si O O O O O O Si Si O O O Si O O Si Si O O Si O O O Si Si O O O Si O Si O Si O O O O O Si Si Si O O Si Si O Si O Si O Si O O O Si O O O Si O Hf Hf O O Hf O Hf Hf O O Hf O O Hf O O O O O Hf Hf Hf O O O O O O Hf O Hf O O O Hf O Hf O Hf Hf Hf O O Hf O O O O O O Hf O O O O O O O O Hf O O O Hf Hf O O Hf Hf O O Po O Po Po O Po O O O Ra Po Po O O Ra O O O O O O O", "tags": "0111001010010010101010111001010000101100101101000110011100100100110111011222112211222222211111112221222212221112211111212111122211211221212221111111111111111111111111", "positions_angstrom": [[5.513, 0.102, 5.703], [9.767, 0.614, 10.038], [2.248, 6.931, 10.437], [4.361, 8.205, 10.612], [1.048, 9.253, 6.467], [4.401, 6.578, 8.592], [4.346, 3.512, 9.834], [0.268, 1.223, 5.662], [4.184, 8.912, 14.353], [9.171, 1.807, 7.648], [7.974, 6.078, 5.534], [4.607, 10.299, 13.654], [6.774, 4.021, 6.512], [9.333, 6.546, 8.276], [8.113, 0.484, 12.097], [2.059, 8.61, 8.78], [7.774, 8.454, 11.487], [5.366, 3.629, 8.594], [9.172, 6.67, 9.903], [2.837, 3.448, 9.154], [5.282, 7.571, 9.456], [8.251, 4.642, 6.313], [4.437, 4.717, 10.87], [7.868, 5.85, 12.133], [4.861, 0.89, 14.84], [6.03, 10.327, 8.717], [4.247, 4.987, 6.549], [6.426, 0.016, 10.256], [10.263, 1.562, 8.801], [2.727, 8.633, 10.318], [8.074, 7.434, 7.721], [4.642, 2.486, 6.295], [9.298, 1.867, 6.028], [9.106, 3.44, 5.591], [10.333, 9.758, 12.359], [2.879, 0.58, 6.202], [7.015, 9.902, 11.626], [1.639, 6.148, 11.658], [4.71, 0.629, 8.177], [7.489, 8.835, 5.607], [3.634, 0.637, 12.653], [4.408, 0.924, 6.587], [0.558, 7.096, 12.469], [3.337, 1.083, 11.122], [7.22, 0.104, 7.664], [1.068, 2.191, 16.169], [5.75, 8.758, 8.48], [9.016, 5.047, 7.702], [2.831, 7.26, 6.646], [2.031, 2.154, 11.239], [1.45, 3.739, 15.689], [1.318, 0.357, 6.583], [1.547, 7.996, 7.373], [1.581, 3.363, 10.184], [10.863, 1.668, 14.765], [1.119, 4.645, 11.123], [7.268, 7.373, 6.288], [4.265, 6.544, 6.97], [5.947, 9.871, 12.812], [5.257, 3.793, 6.981], [1.049, 0.831, 8.12], [7.899, 6.91, 10.91], [5.643, 7.14, 6.327], [7.098, 10.354, 6.052], [4.532, 2.089, 10.623], [3.062, 10.349, 10.169], [0.276, 7.023, 7.656], [9.675, 0.555, 11.661], [6.5, 6.725, 10.104], [0.225, 2.985, 9.414], [8.124, 0.929, 5.39], [0.989, 8.67, 12.848], [4.64, 6.053, 14.598], [1.225, 1.484, 24.168], [1.226, 6.739, 24.166], [6.478, 2.637, 24.59], [9.576, 4.287, 13.633], [4.219, 0.482, 16.889], [9.979, 7.888, 24.591], [9.976, 9.324, 23.062], [8.074, 0.063, 20.504], [9.933, 6.649, 20.34], [2.97, 7.886, 24.592], [8.225, 6.74, 24.171], [8.225, 0.235, 22.582], [4.725, 0.234, 22.58], [2.976, 4.073, 23.07], [6.476, 7.888, 24.599], [9.976, 5.446, 24.54], [5.731, 9.62, 16.859], [3.772, 0.568, 18.856], [9.646, 9.737, 16.307], [7.873, 5.582, 17.101], [4.0, 7.5, 15.806], [4.935, 0.007, 20.448], [10.025, 4.139, 20.912], [8.229, 2.961, 22.775], [4.726, 5.486, 22.584], [1.229, 5.477, 22.587], [1.222, 4.684, 18.526], [1.227, 2.952, 22.777], [4.725, 6.737, 24.171], [6.473, 0.197, 24.536], [2.974, 9.322, 23.061], [7.491, 6.482, 18.948], [1.225, 8.201, 22.768], [2.978, 5.444, 24.541], [6.477, 4.077, 23.065], [10.473, 2.177, 17.384], [6.359, 8.274, 18.125], [2.736, 5.681, 12.808], [6.475, 9.325, 23.067], [9.979, 4.075, 23.069], [8.335, 5.188, 20.467], [4.854, 8.721, 19.345], [2.678, 4.106, 20.894], [0.76, 5.406, 16.816], [8.22, 4.034, 18.599], [2.974, 2.634, 24.598], [6.469, 1.125, 19.778], [4.726, 2.96, 22.78], [7.328, 2.706, 14.429], [2.973, 9.691, 20.895], [2.804, 8.743, 19.155], [8.12, 9.25, 18.837], [9.974, 0.194, 24.535], [4.726, 8.208, 22.782], [1.225, 0.227, 22.583], [5.04, 6.902, 17.378], [9.442, 4.788, 16.359], [8.224, 5.487, 22.587], [9.172, 1.527, 19.572], [9.856, 8.283, 19.231], [9.976, 2.636, 24.595], [6.474, 5.446, 24.539], [2.373, 1.372, 16.546], [8.226, 1.491, 24.164], [1.211, 5.409, 20.437], [8.225, 8.208, 22.78], [2.974, 0.192, 24.533], [4.724, 1.487, 24.166], [0.944, 8.595, 16.321], [2.352, 6.954, 19.75], [2.227, 8.926, 11.884], [0.731, 3.154, 13.443], [6.533, 9.374, 21.031], [4.744, 5.99, 12.536], [5.469, 3.173, 15.22], [10.023, 2.046, 12.213], [8.468, 2.188, 17.868], [2.1, 6.786, 16.064], [2.977, 9.063, 16.956], [0.938, 9.332, 18.498], [4.71, 4.858, 19.407], [8.551, 8.654, 15.036], [7.825, 3.738, 12.643], [10.406, 7.165, 17.557], [5.381, 2.183, 17.014], [1.332, 1.612, 20.178], [5.88, 4.313, 13.089], [6.667, 4.309, 20.951], [9.981, 7.359, 15.018], [6.442, 4.544, 16.371], [9.842, 9.517, 20.857], [7.533, 7.515, 16.396], [1.322, 9.034, 14.385]]}, "run_times": ["melt and quench of 2 cells with the learned potential PET-MAD, 64 runs (166 atoms): 2,063 to 6,003 s each on 4 vCPUs (AMD EPYC, Intel Xeon).", "r²SCAN relaxation, 128 runs (166 atoms): 557 to 3,109 s each on 16 vCPUs (AMD EPYC, Intel Xeon).", "HSE06 single point, 4 runs (166 atoms): 847 to 1,569 s each on 16 vCPUs (AMD EPYC, Intel Xeon)."]}